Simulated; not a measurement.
{"material": "amorphous SiO₂/largely crystalline HfO₂ with an oxide layer of 75% Tb and 25% Pr", "family": "dipole layers between amorphous silica and largely crystalline hafnia", "design": {"dopant": "Pr", "codopant": "Tb", "share": 75}, "added_cations_1e14_per_cm2": {"Pr": 1.81, "Tb": 5.44}, "method": "Learned potentials made this structure. NEP89 quenched the two films, and PET-MAD relaxed them, and then, with every mass set to 25 u, melted the middle of the stack at 5000 K, held it at 3200 K for 4.5 ps, cooled it to 1400 K in 9 ps and then to 100 K, and relaxed it. r²SCAN in our DFT code at 500 eV (PAW, Γ point, dipole correction) then relaxed it for up to 12 steps, towards 0.12 eV/Å. Atoms tagged 0 stayed where the potentials put them, and those tagged 2 moved as one body. The undoped stacks' and crystalline oxides' values were calculated beforehand in our DFT code, with the same PAW files. A threshold shift is the vacuum step of a blank, which is the same stack with a layer of HfO₂, less this stack's. The learned potential is poor for open 4f shells, so it melted La in place of Pr, and only the DFT relaxation tells the two apart. There Pr is trivalent, with its 4f electrons held in the core, so their levels are left out of the gap. The learned potential is poor for open 4f shells, so it melted Y in place of Tb, and only the DFT relaxation tells the two apart. There Tb is trivalent, with its 4f electrons held in the core, so their levels are left out of the gap.", "check_against_measurements": "This method missed its check: for six elements, differences between mean shifts were 0.32 V off, where 0.25 was allowed and predicting no change gives 0.44. That supports a large change's direction, and not its size. The other quantities are unchecked. No measured shift was compared for Pr. No measured shift was compared for Tb.", "limits": "There is no silicon channel, gate metal or fixed charge, and the layer was put at the interface by hand. The potentials have no explicit long-range electrostatics. PET-MAD's energies favour large dipoles more than r²SCAN's do, so it probably exaggerates differences between layers. The slab's free faces can set its gap. The melt's height is fixed by an assumed volume for each oxide, which the added thickness mostly repeats.", "note": "This is one small glass. Its step scatters from glass to glass by 0.6 to 1.2 V, depending on the layer, so only the mean of many is a prediction. A state's shares are as our DFT code divides it among the atoms, and another division would give other shares.", "caution": "Some of these results are doubtful; see the notes after them.", "zero_of_the_shifts": "The blank only adds HfO₂ to HfO₂, which should shift nothing, yet its vacuum step lies 0.26 ± 0.05 V from that of the stack with no layer, for an unknown cause. So the zero of these shifts is unsure by about that much, and those from the blank were mostly more negative than the measured ones.", "threshold_shift_of_all_cells_V": {"mean": -0.464, "standard_error": 0.074, "cells": 128, "mean_from_the_stack_with_no_layer": -0.199}, "r2SCAN": {"vacuum_step_hafnia_less_silica_eV": -1.323, "slab_gap_eV": 3.882, "highest_filled_state_shares": {"Si": 0.0, "O": 0.95, "Hf": 0.02, "Tb": 0.02, "Pr": 0.0}, "lowest_empty_state_shares": {"Si": 0.0, "O": 0.4, "Hf": 0.6, "Tb": 0.0, "Pr": 0.0}, "threshold_shift_V": -0.371, "largest_force_left_eV_per_angstrom": 0.798, "dopants": {"Pr": {"effective_coordination_number": 6.08, "oxygen_bond_angstrom": 2.448, "share_of_its_oxygens_on_Si": 0.5, "share_of_its_oxygens_on_Hf": 0.5}, "Tb": {"effective_coordination_number": 5.0, "oxygen_bond_angstrom": 2.251, "share_of_its_oxygens_on_Si": 0.32, "share_of_its_oxygens_on_Hf": 0.64}}, "Si_O_Si_bridges": 42, "oxygens_on_one_Si": 12, "O_O_bonds": 0}, "structure_from_the_learned_potentials": {"cell_angstrom": [10.5, 10.5, 29.0], "elements": "Si O O O O O Si O O O O O Si Si O Si O O O Si O O O Si O Si Si Si O O Si Si O Si Si Si O O O Si Si O Si O O Si O O O O O Si O Si O O O O Si O Si O Si O O O O O O O O O O O O O O O Hf Hf O O O O O Hf Hf Hf Hf O O O O O O O Hf O Hf Hf O Hf O Hf Hf O O O O O Hf O O O O O O Hf O O O Hf O O Hf Hf O Hf O O Hf O Hf Hf O Hf O O O O O O Hf Hf Tb O Pr O O Tb Pr O O O Tb O Tb O Tb O O O Tb O", "tags": "11011111001111111000010010000111011000100000100000101010101000101110011111122212122121211121221121222221222111211212211212111112221221221112221111111111111111111111", "positions_angstrom": [[10.287, 1.139, 11.469], [5.367, 6.144, 13.887], [5.498, 1.942, 7.624], [5.045, 7.882, 11.939], [10.132, 7.772, 13.473], [3.208, 7.529, 10.115], [2.366, 6.476, 9.26], [2.015, 3.476, 12.259], [8.62, 5.064, 6.524], [3.021, 6.167, 7.83], [3.749, 1.586, 12.411], [9.688, 2.294, 12.468], [3.604, 8.446, 11.397], [6.771, 1.045, 12.977], [6.182, 1.296, 14.427], [6.132, 6.812, 15.193], [7.211, 2.521, 12.44], [2.45, 4.68, 5.621], [6.457, 4.384, 7.853], [3.416, 8.642, 6.085], [3.221, 0.674, 7.264], [8.097, 5.729, 9.185], [1.993, 8.897, 6.881], [6.089, 3.212, 6.802], [0.983, 5.882, 12.372], [8.752, 9.887, 7.146], [2.376, 6.126, 6.315], [6.188, 8.374, 7.636], [5.011, 3.895, 5.798], [4.036, 1.7, 9.759], [5.119, 6.249, 12.315], [4.335, 0.864, 11.123], [9.232, 0.253, 5.847], [7.819, 5.826, 10.802], [2.169, 4.997, 11.784], [0.744, 7.982, 7.408], [3.233, 3.182, 7.617], [9.786, 8.64, 7.319], [0.988, 7.399, 8.929], [7.53, 5.58, 7.64], [8.826, 3.444, 6.425], [0.48, 1.343, 7.464], [0.002, 1.269, 5.904], [3.533, 9.895, 5.055], [6.264, 5.691, 11.301], [3.462, 3.5, 6.017], [7.404, 2.807, 5.954], [4.726, 8.61, 7.018], [8.807, 0.345, 8.465], [3.287, 2.171, 5.11], [8.574, 4.03, 14.245], [3.953, 1.818, 8.166], [8.371, 7.323, 11.174], [2.821, 0.724, 5.658], [3.697, 5.533, 12.051], [9.991, 2.781, 5.498], [5.9, 0.566, 11.579], [9.069, 2.975, 7.967], [8.532, 3.419, 12.72], [6.768, 6.92, 7.218], [9.789, 1.638, 8.524], [0.836, 6.633, 6.477], [2.236, 1.997, 12.901], [7.237, 9.408, 6.972], [3.762, 9.912, 10.774], [10.338, 1.867, 9.997], [2.09, 1.886, 14.475], [3.229, 7.18, 5.404], [1.272, 0.677, 5.143], [2.03, 5.168, 10.118], [7.44, 7.51, 14.59], [6.302, 8.651, 9.218], [2.992, 5.522, 20.298], [8.724, 2.049, 16.534], [10.371, 7.517, 18.93], [10.035, 5.458, 23.896], [1.978, 5.464, 23.935], [7.546, 3.715, 22.127], [1.525, 0.386, 19.745], [0.83, 0.208, 23.516], [7.729, 10.228, 13.066], [10.072, 3.707, 21.939], [1.979, 8.957, 23.935], [9.757, 7.848, 16.079], [4.779, 5.47, 23.877], [9.19, 1.786, 18.535], [3.41, 8.962, 22.401], [1.984, 3.741, 19.806], [7.777, 3.899, 16.282], [2.742, 7.421, 18.096], [4.781, 1.969, 23.879], [2.144, 9.03, 20.3], [10.072, 7.209, 21.939], [4.82, 7.214, 21.919], [5.77, 2.151, 19.867], [10.382, 0.072, 18.407], [8.663, 5.465, 22.423], [7.819, 7.025, 18.308], [8.662, 1.965, 22.423], [0.83, 7.21, 23.518], [7.548, 7.217, 22.128], [6.071, 0.218, 23.511], [4.779, 8.967, 23.875], [4.109, 9.035, 17.54], [0.831, 3.709, 23.518], [2.292, 0.21, 22.118], [4.82, 3.713, 21.923], [8.289, 1.928, 20.368], [1.596, 6.197, 15.254], [3.096, 3.642, 18.187], [6.072, 3.716, 23.51], [4.899, 10.155, 19.227], [7.61, 8.948, 20.29], [7.219, 5.467, 23.94], [8.232, 3.761, 18.465], [2.294, 3.713, 22.121], [10.035, 8.966, 23.895], [8.932, 8.993, 14.603], [8.255, 5.496, 20.37], [1.981, 1.959, 23.935], [7.571, 0.437, 18.374], [6.072, 7.217, 23.508], [5.208, 7.666, 18.76], [9.382, 5.058, 16.692], [6.658, 7.097, 19.908], [9.383, 5.731, 18.597], [7.919, 9.824, 16.1], [3.411, 1.962, 22.403], [7.222, 1.969, 23.945], [7.544, 0.219, 22.129], [6.958, 3.721, 20.056], [7.219, 8.968, 23.941], [3.41, 5.464, 22.403], [6.528, 0.228, 20.099], [2.291, 7.212, 22.116], [8.662, 8.968, 22.422], [0.512, 2.33, 19.338], [2.913, 1.888, 20.309], [5.793, 5.191, 19.499], [4.819, 0.215, 21.922], [10.039, 1.959, 23.892], [10.07, 0.206, 21.936], [1.691, 7.134, 19.711], [6.765, 0.918, 16.298], [1.72, 8.175, 14.634], [1.292, 0.941, 12.042], [0.262, 7.928, 11.397], [0.637, 5.17, 19.389], [0.185, 10.026, 14.808], [10.134, 5.905, 14.77], [4.344, 5.665, 17.679], [5.047, 7.655, 16.108], [9.589, 10.178, 11.219], [8.614, 4.653, 11.634], [8.932, 8.892, 17.872], [2.573, 0.389, 18.104], [4.327, 1.791, 18.291], [2.438, 8.43, 12.489], [1.435, 0.62, 16.073], [6.434, 5.46, 16.109], [6.135, 2.794, 16.974], [2.734, 9.405, 16.024], [7.36, 9.262, 10.975], [5.014, 0.218, 16.785]]}, "structure_after_r2SCAN": {"cell_angstrom": [10.5, 10.5, 29.0], "elements": "Si O O O O O Si O O O O O Si Si O Si O O O Si O O O Si O Si Si Si O O Si Si O Si Si Si O O O Si Si O Si O O Si O O O O O Si O Si O O O O Si O Si O Si O O O O O O O O O O O O O O O Hf Hf O O O O O Hf Hf Hf Hf O O O O O O O Hf O Hf Hf O Hf O Hf Hf O O O O O Hf O O O O O O Hf O O O Hf O O Hf Hf O Hf O O Hf O Hf Hf O Hf O O O O O O Hf Hf Tb O Pr O O Tb Pr O O O Tb O Tb O Tb O O O Tb O", "tags": "11011111001111111000010010000111011000100000100000101010101000101110011111122212122121211121221121222221222111211212211212111112221221221112221111111111111111111111", "positions_angstrom": [[10.32, 1.044, 11.451], [5.562, 6.028, 13.646], [5.498, 1.942, 7.624], [5.107, 7.809, 11.821], [10.292, 7.418, 13.827], [3.236, 7.514, 10.083], [2.329, 6.544, 9.22], [2.139, 3.34, 11.835], [8.62, 5.064, 6.524], [3.021, 6.167, 7.83], [3.72, 1.464, 12.449], [9.716, 2.231, 12.433], [3.672, 8.423, 11.351], [6.827, 1.129, 12.714], [6.168, 1.444, 14.11], [5.917, 7.089, 14.902], [7.276, 2.584, 12.117], [2.45, 4.68, 5.621], [6.457, 4.384, 7.853], [3.416, 8.642, 6.085], [3.221, 0.674, 7.264], [8.236, 5.775, 9.09], [1.993, 8.897, 6.881], [6.089, 3.212, 6.802], [1.317, 5.721, 12.484], [8.752, 9.887, 7.146], [2.376, 6.126, 6.315], [6.188, 8.374, 7.636], [5.011, 3.895, 5.798], [3.961, 1.705, 9.759], [5.258, 6.167, 12.091], [4.312, 0.847, 11.093], [9.232, 0.253, 5.847], [8.001, 5.819, 10.692], [2.347, 4.896, 11.604], [0.744, 7.982, 7.408], [3.233, 3.182, 7.617], [9.786, 8.64, 7.319], [0.97, 7.472, 8.956], [7.53, 5.58, 7.64], [8.826, 3.444, 6.425], [0.48, 1.343, 7.464], [0.002, 1.269, 5.904], [3.533, 9.895, 5.055], [6.44, 5.656, 11.118], [3.462, 3.5, 6.017], [7.404, 2.807, 5.954], [4.726, 8.61, 7.018], [8.807, 0.345, 8.465], [3.287, 2.171, 5.11], [8.53, 4.14, 13.95], [3.953, 1.818, 8.166], [8.546, 7.294, 11.152], [2.821, 0.724, 5.658], [3.897, 5.36, 11.765], [9.991, 2.781, 5.498], [5.898, 0.616, 11.402], [9.069, 2.975, 7.967], [8.593, 3.426, 12.496], [6.768, 6.92, 7.218], [9.789, 1.638, 8.524], [0.836, 6.633, 6.477], [2.218, 2.021, 12.777], [7.237, 9.408, 6.972], [3.767, 9.887, 10.74], [10.34, 1.809, 10.003], [1.83, 2.273, 14.292], [3.229, 7.18, 5.404], [1.272, 0.677, 5.143], [1.922, 5.254, 10.054], [7.195, 7.955, 14.446], [6.311, 8.634, 9.212], [2.718, 6.353, 19.991], [8.69, 2.617, 16.288], [10.073, 8.366, 19.02], [9.743, 6.312, 23.593], [1.686, 6.318, 23.632], [7.254, 4.57, 21.824], [1.42, 1.245, 19.501], [0.538, 1.063, 23.213], [7.808, 10.362, 12.814], [9.78, 4.562, 21.636], [1.687, 9.812, 23.633], [9.519, 8.059, 16.52], [4.487, 6.324, 23.574], [9.046, 2.597, 18.28], [3.118, 9.817, 22.098], [1.777, 4.577, 19.438], [7.678, 4.435, 15.877], [2.379, 8.255, 17.768], [4.489, 2.824, 23.576], [2.111, 9.868, 19.96], [9.78, 8.064, 21.636], [4.528, 8.069, 21.616], [5.598, 3.045, 19.431], [10.279, 0.863, 18.19], [8.371, 6.32, 22.12], [7.519, 7.817, 18.042], [8.37, 2.82, 22.12], [0.538, 8.065, 23.215], [7.256, 8.072, 21.825], [5.778, 1.072, 23.208], [4.487, 9.821, 23.572], [3.804, 9.926, 17.549], [0.539, 4.564, 23.215], [2.0, 1.064, 21.815], [4.527, 4.567, 21.62], [8.057, 2.772, 20.072], [2.079, 6.334, 15.523], [2.918, 4.382, 17.855], [5.78, 4.571, 23.208], [4.634, 11.092, 19.048], [7.326, 9.791, 19.989], [6.927, 6.322, 23.637], [8.053, 4.535, 18.068], [2.002, 4.567, 21.818], [9.743, 9.82, 23.592], [9.0, 8.831, 14.842], [8.035, 6.327, 20.041], [1.689, 2.813, 23.632], [7.424, 1.205, 18.14], [5.78, 8.072, 23.205], [4.945, 8.48, 18.371], [9.398, 5.483, 16.235], [6.367, 7.839, 19.593], [9.222, 6.631, 17.974], [8.19, 10.36, 15.913], [3.119, 2.817, 22.101], [6.93, 2.823, 23.642], [7.252, 1.073, 21.826], [6.823, 4.624, 19.688], [6.927, 9.823, 23.638], [3.118, 6.319, 22.1], [6.294, 1.154, 19.852], [1.999, 8.067, 21.813], [8.37, 9.823, 22.119], [0.322, 3.126, 19.133], [2.73, 2.742, 20.006], [5.532, 6.002, 19.193], [4.526, 1.07, 21.619], [9.747, 2.814, 23.589], [9.778, 1.06, 21.633], [1.44, 7.957, 19.474], [6.792, 1.344, 15.989], [2.155, 8.356, 14.746], [1.312, 0.863, 12.043], [0.322, 7.836, 11.673], [0.481, 5.988, 18.761], [0.293, 9.849, 14.633], [10.93, 5.448, 14.611], [3.914, 6.466, 17.314], [4.547, 7.854, 15.414], [9.762, 10.029, 11.167], [8.847, 4.618, 11.397], [8.677, 9.736, 18.028], [2.413, 1.182, 17.787], [4.256, 2.599, 17.789], [2.546, 8.364, 12.496], [1.043, 0.927, 15.854], [6.316, 5.982, 16.06], [6.085, 3.238, 16.45], [2.692, 10.076, 15.836], [7.492, 9.259, 10.919], [5.069, 0.648, 16.577]]}, "notes_on_the_results": {"known_limit": "Where our DFT code holds a lanthanide's 4f shell in the core, it uses pslibrary's PAW files with an added f projector. That projector was set by agreement with VASP, so a repeat in VASP isn't wholly independent. "}, "run_times": ["melt and quench of 2 cells with the learned potential PET-MAD, 64 runs (164 atoms): 2,642 to 5,636 s each on 4 vCPUs (AMD EPYC, Intel Xeon).", "r²SCAN relaxation in our DFT code, 128 runs (164 atoms): 145 to 1,518 s each on 16 vCPUs (AMD EPYC, Intel Xeon).", "HSE06 single point in our DFT code, 4 runs (164 atoms): 459 to 726 s each on 16 vCPUs (AMD EPYC)."]}